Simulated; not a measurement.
{"formula": "KTlBr4", "space_group": "Pnna", "property": "band gap", "method": {"name": "HSE06, without phonons or spin–orbit coupling, but for the values that name the coupling", "program": "dft", "known_error": "In our tests on 150 semiconductors to which it gave 1 to 4 eV, HSE06 missed the measured gap by 0.3 eV on average, and was up to about 1 eV too narrow in ionic ones."}, "notes": ["The change that spin–orbit coupling makes to the gap is from HSE06 made self-consistent with it.", "In our tests on 16 gaps under 4 eV, HSE06 with the coupling was 0.2 eV narrower than measured on average, and it can be 1 eV narrower in an ionic crystal."], "values": {"band_gap_eV": 2.8, "gap_type": "direct", "valence_top_at": "Γ", "conduction_bottom_at": "Γ", "least_direct_gap_eV": 2.8, "band_gap_with_spin_orbit_eV": 2.65, "least_direct_gap_with_spin_orbit_eV": 2.65}, "structure": {"cell": {"a": 7.927, "b": 10.193, "c": 10.382}, "sites": [["K", "4d", 0.1779, 0.25, 0.25], ["Tl", "4c", 0.25, 0, 0.676], ["Br", "8e", 0.0088, 0.5462, 0.3232], ["Br", "8e", 0.1421, 0.6968, 0.959]], "relaxed_in": "r²SCAN+rVV10", "starting_structure": "a calculated one from the Materials Project"}, "ground_state": {"method": "r²SCAN+rVV10", "program": "dft", "energy_above_hull_meV_per_atom": 0, "band_gap_eV": 2.08, "band_gap_with_spin_orbit_eV": 1.96, "magnetic_order": "none"}, "run_times": {"this_property": ["HSE06 single point with band energies (24 atoms, 12 k-points, bands at 7 k-points): 52 s on 32 vCPUs (AMD EPYC).", "HSE06 single point (24 atoms, 8 k-points): 21 s on 32 vCPUs (AMD EPYC).", "HSE06+SOC single point (24 atoms, 8 k-points): 1.9 min on 32 vCPUs (AMD EPYC).", "Together these used 99 vCPU-minutes."]}}